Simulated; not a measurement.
{"formula": "FeS", "space_group": "Cmme", "property": "magnetic ground state among collinear orders", "method": {"name": "r²SCAN+rVV10", "program": "dft", "known_error": "On insulators without a U in our tests, it told rightly whether a magnet has a net moment or is an antiferromagnet in 124 of 135, missed measured ordered moments by 0.4 μB on average, and gave an order to 9 of 22 that really have none. Its competing phases and elements may have used any of our builds. Put on one zero, their energies agreed within 0.13 meV per atom in nine of ten, but about one magnetic run in fifty ended in another state."}, "notes": ["The moments are spins alone, and a site's is that within a sphere whose radius is about 0.4 of its atom's shortest bond.", "In square sheets of Fe in tetrahedra, r²SCAN gives moments that are too large, and often a gap. Real crystals with such sheets are mostly metals, with smaller moments or, as in FeSe and LiFeAs, no magnetic order."], "caution": "Some of these results are doubtful; see the notes after them.", "structure": {"cell": {"a": 5.303, "b": 5.51, "c": 5.025}, "sites": [["Fe", "4a", 0.25, 0, 0], ["S", "4g", 0, 0.25, 0.2506]], "relaxed_in": "r²SCAN+rVV10", "starting_structure": "a calculated one from the Open Quantum Materials Database"}, "values": {"magnetic_order": "antiferromagnetic", "kind_of_order_is_decided_in_this_method": true, "net_moment_μB_per_formula_unit": 0.0, "site_moments_μB": {"Fe": [2.93, -2.93]}, "list_of_orders": [{"order": "the ground state's order (spins opposed in none of the Fe–Fe pairs at 2.65 Å, all at 2.76 Å and all at 5.02 Å)", "energy_meV_per_magnetic_atom": -439}, {"order": "spins opposed in none of the Fe–Fe pairs at 2.65 Å, all at 2.76 Å and none at 5.02 Å", "energy_meV_per_magnetic_atom": -434}, {"order": "spins opposed in all of the Fe–Fe pairs at 2.65 Å, none at 2.76 Å and all at 5.02 Å", "energy_meV_per_magnetic_atom": -400}, {"order": "spins opposed in all of the Fe–Fe pairs at 2.65 Å, none at 2.76 Å and none at 5.02 Å", "energy_meV_per_magnetic_atom": -397}, {"order": "parallel spins", "energy_meV_per_magnetic_atom": 0}]}, "measured": ["Measurements find no magnetic order, at 10 K, by neutron diffraction, on a powder, for the crystal whose published structure has space group P4/nmm (quoted by Vivanco and Rodriguez, arXiv:1603.02334, 2016)."], "ground_state": {"method": "r²SCAN+rVV10", "program": "dft", "energy_above_hull_meV_per_atom": 0}, "notes_on_the_results": {"notes": ["By their coarse meshes of k-points, the list's energies can be several meV off.", "The crystal's relaxation moved far from the starting structure.", "The crystal's relaxation began in space group Cmce with 8 atoms in the primitive cell, and ended within 0.03 Å of the higher symmetry of space group Cmme.", "Spins are parallel out to 2.65 Å, and opposed in all of the Fe–Fe pairs at 2.76 Å and in all at 3.82 Å.", "This is the lowest state found from 32 collinear starts. The list's distances and energies, per Fe, are from rougher runs with fewer k-points, on one structure close to the final one. With the two compared states relaxed and with the full k-points, this state lies 369 meV per Fe below parallel spins. The list leaves out further states, from −227 up. In the list, the state at 0 is a metal."]}}